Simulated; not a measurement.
{"formula": "Cs5PuO6", "space_group": "C2/m", "property": "refractive index and optical absorption", "method": {"name": "r²SCAN by independent particles, moved to HSE06's gap, without excitons, local fields, phonons or spin–orbit coupling", "program": "dft", "known_error": "We have no test on magnets, and in our tests on 54 other crystals with direct gaps over 1.2 eV, it missed the refractive index measured below the gap by 3% on average."}, "notes": ["In a magnet one shift for all transitions is crude, and those within an ion's own shell, which colour many such crystals, are missing. With Pu, spin–orbit coupling could lower the edge by anything from almost nothing to about 1.2 eV, and no value from this spectrum is corrected for that. If p, d or f levels of Pu form a band edge, spin–orbit coupling mixes them, which can brighten a weak or forbidden transition, though not one that parity forbids. r²SCAN misplaces the f levels of Pu, so the transitions from or to them are unreliable.", "Spin–orbit coupling, which is left out, splits a partly filled f shell, and may change the gap and this spectrum markedly.", "The onsets share the error of HSE06's gap. We have no test on such magnets, and in our tests on four magnetic dioxides of actinides HSE06 missed the measured gap by 0.3 eV on average.", "Coordinates of k are in the reciprocal axes of the conventional cell.", "The remaining notes are on the crystal's structure and ground state.", "A partly filled 5f shell has several states in r²SCAN, and a calculation can end in one that is up to 0.1 eV per atom above the lowest, with another gap and another ranking of the magnetic orders.", "r²SCAN puts the filled 5f levels of plutonium too high and the empty ones too low, so the real gap may be much wider than r²SCAN's, as it was by 1.5 to 2 eV in our tests of three dioxides.", "With spin–orbit coupling a gap in r²SCAN is usually too narrow, so it needn't be nearer the real one than the gap without.", "r²SCAN can choose the wrong magnetic order, or give one to a crystal that really has none."], "caution": "The crystal's structure or ground state is in some doubt; see the notes after the results.", "structure": {"cell": {"a": 7.112, "b": 12.288, "c": 6.87, "beta": 109.9}, "sites": [["Cs", "2a", 0, 0, 0], ["Cs", "4g", 0, 0.3349, 0], ["Cs", "4h", 0, 0.1667, 0.5], ["Pu", "2d", 0, 0.5, 0.5], ["O", "4i", 0.3308, 0, 0.6867], ["O", "8j", 0.1762, 0.3847, 0.681]], "relaxed_in": "r²SCAN", "starting_structure": "a calculated one from the Alexandria database"}, "values": {"refractive_index_at_long_wavelengths": 1.92, "electronic_permittivity": 3.67, "refractive_index_at_589_nm": 1.98, "refractive_index_at_589_nm_by_polarisation": {"along a": 1.97, "along b": 1.98, "perpendicular to the ab plane": 2.0}, "birefringence_at_long_wavelengths": 0.027, "birefringence_at_589_nm": 0.031, "abbe_number": 16, "onset_of_direct_absorption_at_1_per_μm_eV": 3.49, "onset_above_band_gap_eV": 0.09, "onset_of_direct_absorption_at_10_per_μm_eV": 3.59, "direct_absorption_at_589_nm_per_μm": 0, "efficiency_of_an_ideal_solar_cell_0.5_μm_thick_by_direct_absorption_percent": 1.3}, "ground_state": {"method": "r²SCAN", "program": "dft", "energy_above_hull_meV_per_atom": 0, "magnetic_order": "ferromagnetic", "kind_of_order_is_decided_in_this_method": false}, "notes_on_the_results": {"notes": ["Every transition is moved up by 1.07 eV, which makes the least direct gap 3.43 eV, as in HSE06. The band gap in HSE06 is 3.40 eV, and without phonons nothing is absorbed between the two.", "The transition across r²SCAN's least direct gap, at the zone-boundary point k = (0.5, 0.5, −0.5), is forbidden or nearly so: its Kane energy 2|p|²/m is under 0.01 eV. The first transition at that point whose mean Kane energy is 1 eV or more lies 2.42 eV higher.", "The polarisations' onsets lie close together: their spread, from where one reaches 1 per μm to where all do, is 0.04 eV.", "Up to 10 eV, the mean ε₂, smoothed by 0.1 eV, has 5 peaks, of which the lowest in energy and the most prominent are 3.0 at 3.9 eV, 4.6 at 5.9 eV, 4.8 at 6.9 eV and 2.7 at 7.7 eV.", "The remaining notes are on the crystal's structure and ground state.", "The ground state's moments on plutonium are the spins alone, without the orbital moments that spin–orbit coupling brings. The real moments on plutonium, and their order, may be quite different, or they may vanish.", "The magnetic order is undecided, since the lowest states are too close to rank with confidence."]}, "run_times": {"this_property": ["HSE06 single point with band energies, 2 runs (12 atoms, 3×3×3 k-mesh, bands at 5 k-points, spin-polarised): 2.0 to 3.0 min each on 16 vCPUs (AMD EPYC).", "PBEsol+U single point, 2 runs (12 atoms, 12 k-points, spin-polarised): 12 s each on 4 vCPUs (Intel Xeon).", "PBEsol+U search for the lowest filling of the orbitals (12 atoms, 12 k-points, spin-polarised, light settings): 46 s on 4 vCPUs (AMD EPYC).", "r²SCAN single point with independent-particle optics, 2 runs (12 atoms, 162 k-points, spin-polarised): 40 s (1 k-point for the optics, 33 empty bands) and 3.7 min (65 empty bands, k·p interpolation between the k-points) on 16 vCPUs.", "Together these used 2.6 vCPU-hours."]}}